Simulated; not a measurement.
{"formula": "KGaPaCl6", "space_group": "P-31c", "property": "relaxed structure and formation energy", "method": {"name": "r²SCAN+rVV10", "program": "dft", "known_error": "On compounds of Pa to Cm in our tests, with or without rVV10, it missed over 50 measured formation enthalpies by 0.07 to 0.08 eV per atom and 147 volumes by 2.2% on average. Its competing phases and elements may have used any of our builds. Put on one zero, their energies agreed within 0.13 meV per atom in nine of ten, but about one magnetic run in fifty ended in another state."}, "notes": ["A learned potential took the relaxation's first steps, and DFT finished it. No distortion of lower symmetry was looked for, except any that an order of spins or orbitals brings, so the crystal may be unstable against one.", "The values with spin–orbit coupling rest on a further run, with no atom moved and the spins started along c. All the others leave it out. With Pa to Cm we haven't tested the coupling's effect on the formation energy against measurement, and it can differ much between functionals and between programs.", "The hull is built from a list of measured and predicted phases of these elements, in the same method. Most of those were relaxed by a learned potential and then loosely by DFT, which in a few left the potential's cell as it was.", "In our tests the cohesive energies of Th to Cm missed by up to 1 eV per atom.", "Our list of phases has no other structure of this formula, so none was compared.", "Few compounds of Pa have been made, so a missing competing phase is likelier than usual.", "A partly filled 5f shell has several states in r²SCAN, and a calculation can end in one that is up to 0.1 eV per atom above the lowest, with another gap and another ranking of the magnetic orders.", "The moments on protactinium are the spins alone, without the orbital moment, which opposes the spin and is usually as large or larger. The real moments on protactinium, and their order, may be quite different, or they may vanish.", "Protactinium has no stable isotope, so this crystal is radioactive.", "With spin–orbit coupling a gap in r²SCAN+rVV10 is usually too narrow, so it needn't be nearer the real one than the gap without.", "r²SCAN+rVV10 can choose the wrong magnetic order, or give one to a crystal that really has none."], "caution": "Some of these results are doubtful; see the notes after them.", "values": {"formation_energy_eV_per_atom": -1.958, "energy_above_hull_meV_per_atom": 70, "cohesive_energy_eV_per_atom": 4.03, "band_gap_eV": 1.36, "gap_is_direct": true, "least_direct_gap_eV": 1.36, "density_g_per_cm3": 3.15, "volume_Å3_per_atom": 32.36, "magnetic_order": "ferromagnetic", "kind_of_order_is_decided_in_this_method": false, "net_moment_μB_per_formula_unit": 1.0, "formation_energy_with_spin_orbit_eV_per_atom": -1.956, "band_gap_with_spin_orbit_eV": 1.08, "dimensions_of_bonding": 3, "is_polar": false, "nearest_neighbours_Å": {"Pa–Cl": 2.65, "Ga–Cl": 2.97, "K–Cl": 3.11}, "neighbours": {"K": "6 Cl at 3.11 Å [KCl₆ octahedron, angles 83 to 97°]", "Ga": "6 Cl at 2.97 Å [GaCl₆ octahedron, angles 75 to 97°]", "Pa": "6 Cl at 2.65 Å [PaCl₆ octahedron]", "Cl": "1 Pa at 2.65 Å, 1 Ga at 2.97 Å and 1 K at 3.11 Å"}, "lowest_mixture_of_other_formulas": [{"formula": "PaCl4", "space_group": "I4_1/amd", "share_of_atoms": 0.37, "formation_energy_eV_per_atom": -2.295, "structure_is_from": "the Materials Project"}, {"formula": "K2PaCl6", "space_group": "P2_1/c", "share_of_atoms": 0.333, "formation_energy_eV_per_atom": -2.341, "structure_is_from": "Alexandria"}, {"formula": "KGaCl4", "space_group": "P2_1/c", "share_of_atoms": 0.222, "formation_energy_eV_per_atom": -1.789, "structure_is_from": "the Materials Project"}, {"formula": "Ga", "share_of_atoms": 0.074}], "energy_above_that_mixture_meV_per_atom": 70}, "structure": {"cell": {"a": 7.43, "c": 12.184}, "sites": [["K", "2b", 0, 0, 0], ["Ga", "2c", "1/3", "2/3", 0.25], ["Pa", "2d", "2/3", "1/3", 0.25], ["Cl", "12i", 0.0322, 0.3764, 0.6282]], "relaxed_in": "r²SCAN+rVV10", "before_relaxation": {"source": "a calculated one from the Alexandria database", "space_group": "P-31c", "cell": {"a": 7.511, "c": 13.102}, "sites": [["K", "2b", 0, 0, 0], ["Ga", "2c", "1/3", "2/3", 0.25], ["Pa", "2d", "2/3", "1/3", 0.25], ["Cl", "12i", 0.0363, 0.3789, 0.6354]]}}, "notes_on_the_results": {"notes": ["Through its 6 Cl, Ga shares edges with 3 Pa. Through its 6 Cl, Pa shares edges with 3 Ga. That count leaves out K.", "The formation energy is relative to bcc K, α-Ga, tetragonal Pa and Cl₂ molecules.", "The magnetic order is undecided, since the lowest states are too close to rank with confidence. The spins lie 7.4 Å or more apart and hardly couple, so they would be paramagnetic at all but the lowest temperatures.", "The band gap is direct, at Γ. Both edges of the gap belong to the majority spin. r²SCAN puts the filled 5f levels of protactinium too high and the empty ones too low, so the real gap may be much wider than r²SCAN's, as it was by 1.5 to 2 eV in our tests of three dioxides."]}, "run_times": {"relaxation_and_ground_state": ["The learned potential PET-MAD, first guess at the structure, which DFT may not use (18 atoms): 15 s on 4 vCPUs (Intel Xeon).", "r²SCAN+rVV10 single point, 4 runs (18 atoms, 18 k-points): from 17 s (light settings) to 42 s (spin-polarised) on 4 vCPUs (Intel Xeon), summing to 2.0 min.", "r²SCAN+rVV10 single point, 11 runs (spin-polarised, light settings): from 9 s (18 atoms, 48 k-points) to 42 s (36 atoms, 24 k-points) on 16 vCPUs, summing to 4.3 min.", "r²SCAN+rVV10 relaxation, 6 runs (spin-polarised): from 11 s (18 atoms, 75 k-points, 2 steps) to 47 s (36 atoms, 9 k-points, 6 steps) on 16 vCPUs (Intel Xeon), summing to 2.5 min.", "r²SCAN+rVV10 single point with band energies, 3 runs (18 atoms, spin-polarised): from 11 s (12 k-points, bands at 15 k-points) to 30 s (75 k-points, bands at 10 k-points) on 16 vCPUs (Intel Xeon), summing to 65 s.", "r²SCAN+rVV10+SOC single point with band energies, 2 runs (18 atoms, 12 k-points): 28 s (with a search for the band edges over many further k-points) and 68 s (bands at 15 k-points) on 16 vCPUs (Intel Xeon).", "Together these used 2.7 vCPU-hours."]}}